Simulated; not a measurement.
{"formula": "MnCr2VO6", "space_group": "P1", "property": "relaxed structure and formation energy", "method": {"name": "r²SCAN+U (U = 1.7 eV on Mn, 1 eV on Cr and 1 eV on V)", "program": "dft", "known_error": "On oxides and halides with a U in our tests, it missed measured formation enthalpies by 0.03 eV per atom and volumes by 1% on average. Its competing phases and elements may have used any of our builds. Put on one zero, their energies agreed within 0.13 meV per atom in nine of ten, but about one magnetic run in fifty ended in another state."}, "notes": ["The hull is built from a list of measured and predicted phases of these elements, in the same method. Most of those were relaxed by a learned potential and then loosely by DFT, which in a few left the potential's cell as it was.", "The energies of the metals with a U, and of O₂, F₂ and Cl₂, each have a shift that is fitted to measured formation enthalpies.", "A label such as Cr1 counts that element's sites, in the structure's order.", "The formation energy is relative to Mn's fitted energy, Cr's fitted energy, V's fitted energy and O₂'s fitted energy.", "Our list of phases has no other structure of this formula, so none was compared.", "In our tests on oxides, the gap in r²SCAN with a U missed measured ones by 0.5 eV on average, and was about as often too wide as too narrow.", "r²SCAN+U can choose the wrong magnetic order, or give one to a crystal that really has none."], "caution": "Some of these results are doubtful; see the notes after them.", "values": {"formation_energy_eV_per_atom": -2.32, "energy_above_hull_meV_per_atom": 55, "band_gap_eV": 0.6, "gap_is_direct": false, "least_direct_gap_eV": 0.74, "density_g_per_cm3": 5.04, "volume_Å3_per_atom": 10.07, "magnetic_order": "ferrimagnetic", "kind_of_order_is_decided_in_this_method": true, "net_moment_μB_per_formula_unit": 0.0, "dimensions_of_bonding": 3, "is_polar": true, "nearest_neighbours_Å": {"V–O": 1.83, "Cr–O": 1.95, "Mn–O": 2.03}, "neighbours": {"Mn": "6 O at 2.03 to 2.30 Å [MnO₆ octahedron, uneven bonds, angles 75 to 107°]", "Cr1 and Cr2": "6 O at 1.95 to 2.06 Å [CrO₆ octahedron, angles 78 to 98°]", "V": "6 O at 1.83 to 2.04 Å [VO₆ octahedron, uneven bonds, angles 78 to 104°]", "O1, O2, O3 and O5": "2 Cr at 1.95 to 2.01 Å, 1 V at 1.97 to 2.04 Å and 1 Mn at 2.03 to 2.21 Å", "O4 and O6": "1 V at 1.83 to 1.92 Å, 2 Cr at 1.98 to 2.06 Å and 1 Mn at 2.28 to 2.30 Å"}, "shortest_distances_of_other_pairs_Å": {"Cr–V": 2.73, "Mn–Cr": 2.84, "Mn–V": 3.6, "Cr–Cr": 3.66}, "lowest_mixture_of_other_formulas": [{"formula": "MnCr2O4", "space_group": "Fd-3m", "share_of_atoms": 0.7, "formation_energy_eV_per_atom": -2.337, "structure_is_from": "the Materials Project"}, {"formula": "VO2", "space_group": "P2_1/c", "share_of_atoms": 0.3, "formation_energy_eV_per_atom": -2.465, "structure_is_from": "our own calculations"}], "energy_above_that_mixture_meV_per_atom": 55}, "structure": {"cell": {"a": 5.017, "b": 5.059, "c": 5.446, "alpha": 62.02, "beta": 62.16, "gamma": 60.02}, "sites": [["Mn", "1a", 0, 0, 0], ["Cr", "1a", 0.2889, 0.2879, 0.1253], ["Cr", "1a", 0.7877, 0.7964, 0.6196], ["V", "1a", 0.4956, 0.4832, 0.5288], ["O", "1a", 0.0875, 0.4162, 0.8232], ["O", "1a", 0.1943, 0.8843, 0.3428], ["O", "1a", 0.409, 0.67, 0.8301], ["O", "1a", 0.5571, 0.2015, 0.3492], ["O", "1a", 0.6678, 0.0831, 0.8301], ["O", "1a", 0.8714, 0.5618, 0.3522]], "relaxed_in": "r²SCAN+U (U = 1.7 eV on Mn, 1 eV on Cr and 1 eV on V)", "before_relaxation": {"source": "a calculated one from the Alexandria database", "space_group": "P1", "cell": {"a": 5.079, "b": 5.133, "c": 5.464, "alpha": 62.18, "beta": 63.15, "gamma": 61}, "sites": [["Mn", "1a", 0, 0, 0], ["Cr", "1a", 0.294, 0.2997, 0.1118], ["Cr", "1a", 0.7941, 0.7992, 0.6096], ["V", "1a", 0.4977, 0.4963, 0.5056], ["O", "1a", 0.0902, 0.4086, 0.8106], ["O", "1a", 0.1892, 0.9033, 0.3131], ["O", "1a", 0.4096, 0.6814, 0.811], ["O", "1a", 0.5673, 0.203, 0.336], ["O", "1a", 0.6895, 0.0917, 0.8179], ["O", "1a", 0.8914, 0.5937, 0.3132]]}}, "notes_on_the_results": {"notes": ["DFT reaches this structure both by itself and after a learned potential has taken the relaxation's first steps. No distortion of lower symmetry was looked for, except any that an order of spins or orbitals brings, so the crystal may be unstable against one.", "Through its 6 O, Mn shares a face with 1 Cr, edges with 3 Cr, and corners with 3 Cr and 6 V. Through its 6 O, Cr1 shares a face with 1 V, edges with 3 Mn, and corners with 6 Cr (Cr–O–Cr 131 to 140°) and 3 V. Through its 6 O, Cr2 shares a face with 1 Mn, edges with 3 V, and corners with 3 Mn and 6 Cr (Cr–O–Cr 131 to 140°). Through its 6 O, V shares a face with 1 Cr, edges with 3 Cr, and corners with 6 Mn and 3 Cr.", "Occupations of the d shells' natural orbitals, out of 1 for each spin, with U = 1 eV on Cr and 1.7 eV on Mn and 1 eV on V: Mn, majority 0.99 × 3, 0.95 × 2 and minority 0.11, 0.10, 0.04 × 3; Cr1, majority 0.98 × 3, 0.32, 0.30 and minority 0.24, 0.23, 0.10, 0.09, 0.08; Cr2, majority 0.98 × 2, 0.97, 0.31, 0.30 and minority 0.24, 0.23, 0.10 × 2, 0.09; V, majority 0.97, 0.36, 0.30, 0.27, 0.26 and minority 0.30, 0.28, 0.16, 0.15, 0.11.", "The electrons with a U may settle in several states, and this is the lowest that a search found in this cell.", "The band gap is indirect, from a point near k = (0.1, 0.3, 0.07) to the zone-boundary point k = (0.5, 0.5, 0). Both edges of the gap belong to the spin of the positive moments. The least direct gap within one spin lies at a point near k = (0.35, 0.5, 0.11). Here k is in the reciprocal axes of the conventional cell."]}, "run_times": {"relaxation_and_ground_state": ["The learned potential PET-OMat, first guess at the structure, which DFT may not use (10 atoms): 14 s on 4 vCPUs (AMD EPYC).", "r²SCAN+U single point, 14 runs (10 atoms, spin-polarised): from 10 s (48 k-points, light settings) to 39 s (100 k-points) on 4 vCPUs (AMD EPYC), summing to 6.3 min.", "r²SCAN+U single point, 113 runs (spin-polarised): from 12 s (10 atoms, 210 k-points, light settings) to 79 s (20 atoms, 168 k-points, light settings) on 16 vCPUs, summing to 45 min.", "r²SCAN+U search for the lowest filling of the orbitals, 4 runs (10 atoms, 3×3×3 k-mesh, spin-polarised, light settings): 16 to 81 s each on 4 vCPUs (AMD EPYC), summing to 3.0 min.", "r²SCAN+U relaxation, 20 runs (spin-polarised): from 20 s (10 atoms, 168 k-points, 2 steps) to 2.0 min (10 atoms, 448 k-points, 9 steps) on 16 vCPUs (AMD EPYC), summing to 19 min.", "r²SCAN+U single point, 4 runs (10 atoms, 294 k-points, spin-polarised, light settings): 26 s to 2.8 min each on 16 vCPUs (AMD EPYC), summing to 5.2 min.", "r²SCAN+U single point with band energies, 3 runs (10 atoms, 448 k-points, spin-polarised): from 24 s (bands at 52 k-points) to 40 s (bands at 658 k-points) on 16 vCPUs (AMD EPYC), summing to 96 s.", "Together these used 20 vCPU-hours."]}}